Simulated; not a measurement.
{"formula": "K2U2TiS6", "space_group": "C2/m", "property": "band gap", "method": {"name": "HSE06, without phonons or spin–orbit coupling", "program": "dft", "known_error": "We have no test on such magnets, and in our tests on four magnetic dioxides of actinides HSE06 missed the measured gap by 0.3 eV on average."}, "notes": ["The least direct gap is taken within one spin.", "HSE06 can hold up moments and open a false gap in a compound that is really a metal, as many with one d electron or a mixed valence are.", "HSE06 with spin–orbit coupling isn't set up here for magnets.", "Spin–orbit coupling, which is left out, splits a partly filled f shell, and may change this gap markedly.", "Coordinates of k are in the reciprocal axes of the conventional cell.", "The remaining notes are on the crystal's structure and ground state.", "A partly filled 5f shell has several states in r²SCAN, and a calculation can end in one that is up to 0.1 eV per atom above the lowest, with another gap and another ranking of the magnetic orders.", "The ground state's moments on uranium are the spins alone, without the orbital moments that spin–orbit coupling brings. The real moments on uranium, and their order, may be quite different, or they may vanish.", "r²SCAN puts the filled 5f levels of uranium too high and the empty ones too low, which can close a gap, and then makes its magnetic order unreliable.", "Without a U, r²SCAN+rVV10 can turn an insulating sulfide or selenide with moments into a metal, as r²SCAN did GaV₄S₈ in our tests, though most such metals had no gap in HSE06 either.", "r²SCAN+rVV10 can give a metal moments that are too large, or that the real one lacks, and can choose the wrong order."], "caution": "The crystal's structure or ground state is in some doubt; see the notes after the results.", "values": {"band_gap_eV": 0.59, "gap_type": "indirect", "valence_top_at": "zone-boundary point k = (0, 1, 0.5)", "conduction_bottom_at": "zone-boundary point k = (0.5, 0.5, −0.5)", "least_direct_gap_eV": 0.74, "least_direct_gap_at": "zone-boundary point k = (0.5, 0.5, −0.5)", "band_gap_with_spin_orbit_eV": null}, "structure": {"cell": {"a": 6.802, "b": 11.522, "c": 7.754, "beta": 106.97}, "sites": [["K", "4g", 0, 0.1687, 0], ["U", "4h", 0, 0.3322, 0.5], ["Ti", "2c", 0, 0, 0.5], ["S", "4i", 0.245, 0, 0.3077], ["S", "8j", 0.2263, 0.1573, 0.6983]], "relaxed_in": "r²SCAN+rVV10", "starting_structure": "a calculated one from the Alexandria database"}, "ground_state": {"method": "r²SCAN+rVV10", "program": "dft", "energy_above_hull_meV_per_atom": 53, "band_gap_eV": 0.0, "band_gap_with_spin_orbit_eV": 0.0, "magnetic_order": "ferromagnetic", "kind_of_order_is_decided_in_this_method": false}, "notes_on_the_results": {"notes": ["Both edges belong to the majority spin.", "The structure was relaxed as a metal's, since r²SCAN+rVV10 leaves it no gap.", "The remaining notes are on the crystal's structure and ground state.", "The magnetic order is undecided, since the lowest states are too close to rank with confidence."]}, "run_times": {"this_property": ["HSE06 single point with band energies, 3 runs (11 atoms, 48 k-points, spin-polarised): from 11 min (bands at 9 k-points) to 14 min (bands at 8 k-points) on 16 vCPUs (Intel Xeon), summing to 38 min.", "PBEsol+U single point, 2 runs (11 atoms, 12 k-points, spin-polarised): 18 s to 2.2 min each on 4 vCPUs (Intel Xeon).", "PBEsol+U search for the lowest filling of the orbitals (11 atoms, 12 k-points, spin-polarised, light settings): 3.5 min on 4 vCPUs (Intel Xeon).", "Together these used 11 vCPU-hours."]}}